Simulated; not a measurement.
{"formula": "Y6Rh2Al", "space_group": "Immm", "property": "orbital make-up of the electronic states", "method": {"name": "r²SCAN, with Löwdin's projections of the states", "program": "our DFT code", "known_error": "In our tests on 61 crystals, our DFT code and VASP agreed within 0.05 eV on a centre and 1 point on a share nine times in ten, but another choice of orbitals often changes a share by 10 to 60% of itself, and typically moves a centre by 0.1 eV, or by 0.3 for an early metal's d and 0.7 for a metal's p."}, "notes": ["Our DFT code projects the states on free atoms' orbitals, made orthogonal by Löwdin's method, and our own script averages over energy, so counts and shares are approximate.", "A shell's centre is the mean energy of the middle 80% of its filled states, over all its element's atoms, and its marks are the means around their 10% and 90% points. Its count includes its share of the bonds, so a formally empty shell has one too.", "Energies are from the Fermi level, and states are counted down to −12 eV, or −17 for Y 4d and Al 3p. A shell may have gaps between its marks, so its centre is a mean and needn't be a level. Weight in a distant band can pull a mark far out, and the centre too.", "Densities of states are of both spins, and are converged to about 5%, except beside narrow peaks and in dips. Those at the Fermi level are averaged over about 0.1 eV, so beside a steep edge they take in its tail.", "The rest of the states lies in shells that aren't named, such as most elements' outer s, or in no orbital, as between the atoms. Most metals' empty p shells aren't projected on, so their neighbours' counts and shares take in part of that weight.", "The d shell of Y is wide enough to take in part of the neighbours' states, so its weight in the filled states and at the Fermi level can be too high."], "values": {"filled_shells": {"Y 4d": {"electrons_per_atom": 2.0, "centre_eV": -1.66, "lower_mark_eV": -3.5, "upper_mark_eV": -0.3}, "Rh 4d": {"electrons_per_atom": 8.4, "centre_eV": -2.69, "lower_mark_eV": -3.5, "upper_mark_eV": -1.6}, "Al 3p": {"electrons_per_atom": 2.5, "centre_eV": -1.68, "lower_mark_eV": -3.4, "upper_mark_eV": -0.5}}, "states_at_the_fermi_level_per_eV_per_atom": 0.73, "mean_states_per_eV_per_atom_in_ranges_from_the_fermi_level": {"−1.5 to 0 eV": 0.75, "−0.3 to 0 eV": 0.73, "0 to 0.3 eV": 0.76, "0 to 1.5 eV": 1.08}, "shares_at_the_fermi_level_percent": {"Y 4d": 72, "Al 3p": 6, "Rh 4d": 5, "the rest": 17}, "states_at_the_fermi_level_per_eV_per_atom_of_its_element": {"Y 4d": 0.79, "Rh 4d": 0.16, "Al 3p": 0.37}}, "structure": {"cell": {"a": 9.38, "b": 9.607, "c": 10.268}, "sites": [["Y", "8l", 0, 0.304, 0.2379], ["Y", "8m", 0.1913, 0, 0.1713], ["Y", "8n", 0.2844, 0.3206, 0], ["Rh", "4g", 0, 0.1723, 0], ["Rh", "4i", 0, 0, 0.3699], ["Al", "2b", 0, 0.5, 0.5], ["Al", "2d", 0.5, 0, 0.5]], "relaxed_in": "r²SCAN", "starting_structure": "a calculated one from the Alexandria database"}, "ground_state": {"method": "r²SCAN", "program": "our DFT code", "energy_above_hull_meV_per_atom": 5, "magnetic_order": "none"}, "notes_on_the_results": {"notes": ["Within 1.5 eV of the Fermi level the density of states, per eV and atom and averaged over about 0.1 eV, is highest (1.86) at +1.20 eV. Within 1.5 eV of the Fermi level it is lowest (0.53) at +0.45 eV."]}, "run_times": {"this_property": ["Our DFT code, r²SCAN single point with density of states (18 atoms, 6×6×6 k-mesh, 10×10×10 k-mesh for the density of states): 73 s on 16 vCPUs (AMD EPYC)."]}}